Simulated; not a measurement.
{"formula": "CuBr", "space_group": "F-43m", "property": "spin–orbit splittings at the band edges", "method": {"name": "r²SCAN with spin–orbit coupling", "program": "dft", "known_error": "In our tests on 11 semiconductors with no atom heavier than tellurium, r²SCAN's split-off energies were typically 5% under the measured ones (in Carrier and Wei, arXiv:cond-mat/0403409), while its gaps are usually too narrow, and its spin splittings have had only one test against measurement (Sakano et al., arXiv:1205.3005)."}, "notes": ["The bands, and so the gap, were made self-consistent with spin–orbit coupling, with no atom moved.", "Coordinates of k are in the reciprocal axes of the conventional cell.", "The remaining notes are on the crystal's structure and ground state.", "Another structure of this formula, one from Alexandria in space group I4/m, lies 42 meV per atom below the crystal.", "A real form can lie above another if it is made at high pressure or temperature. DFT can also misrank two forms, as r²SCAN puts rutile above anatase, and hcp Co above bcc.", "r²SCAN binds monovalent Cu in halides too weakly against divalent Cu and the metal, by 0.3 to 0.5 eV for each Cu atom in our tests against measurement. So it makes the real CuCl, CuBr and CuI unstable, and halides with less Cu too stable.", "r²SCAN puts Cu's and Ag's filled d levels too high, so such a compound's gap is typically 1 to 2 eV too narrow, and can close."], "values": {"r²SCAN_gap_without_the_coupling_eV": 0.9, "r²SCAN_gap_with_the_coupling_eV": 0.88, "valence_top_at": "near k = (0.03, 0.03, 0.03)", "conduction_bottom_at": "Γ", "valence_split_off_energy_eV": 0.058, "valence_spin_splitting_meV": 13, "conduction_spin_splitting_meV": 0, "conduction_spin_splitting_coefficient_α_eV_Å": "under 0.05"}, "measured": ["The measured band gap is 3.07 eV, at 1.6 K, taken here to be of the form with space group F-43m (quoted by Camargo-Martínez and Baquero, arXiv:1206.3780, 2012).", "A measured gap includes the effects of vibrations and of spin–orbit coupling, which usually narrow it, and an optical one is lower again by the exciton's binding. Where the gap is indirect, a value that isn't said to be direct or indirect may be the lowest direct gap.", "Measured: band gap 2.91 eV (γ, 298 K, direct).", "Measured: band gap 2.98 eV (zincblende).", "Measured: band gap 2.96 eV (sphalerite, 298 K)."], "structure": {"cell": {"a": 5.655}, "sites": [["Cu", "4a", 0, 0, 0], ["Br", "4c", 0.25, 0.25, 0.25]], "relaxed_in": "r²SCAN", "starting_structure": "a measured one from the Crystallography Open Database"}, "ground_state": {"method": "r²SCAN", "program": "dft", "energy_above_hull_meV_per_atom": 48, "magnetic_order": "none"}, "notes_on_the_results": {"notes": ["Without the coupling, the valence edge at Γ is a threefold level. With it, the edge there is fourfold, counting spins, and a twofold level lies 58 meV lower, which is the split-off energy.", "Without the coupling, the conduction edge isn't a threefold level that lies clear of the other bands, so it gets no split-off energy.", "Spins at the valence edge: the band's two branches lie 13 meV apart. The edge lies 0.053 Å⁻¹ from Γ, where time reversal makes them meet, and 1.5 meV higher than the band there. At Γ the level is fourfold, or nearly, so no one linear coefficient describes it. In the directions that were tried, a step of 0.004 Å⁻¹ parts the two levels nearest the gap as an α of up to 0.06 eV Å would, which doesn't count.", "Spins at the conduction edge: the band's two branches lie within 1 meV of each other. Near Γ they have no splitting that is linear in k, or one with a coefficient under 0.05 eV Å."]}, "run_times": {"this_property": ["r²SCAN+SOC single point with band energies (2 atoms, 7×7×7 k-mesh, with a search for the band edges over many further k-points): 10 s on 4 vCPUs (AMD EPYC)."]}}